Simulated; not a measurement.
{"formula": "Na2TiSnCl8", "space_group": "P2/m", "property": "spin–orbit splittings at the band edges", "method": {"name": "r²SCAN with spin–orbit coupling", "program": "dft", "known_error": "In our tests on 11 semiconductors with no atom heavier than tellurium, r²SCAN's split-off energies were typically 5% under the measured ones (in Carrier and Wei, arXiv:cond-mat/0403409), while its gaps are usually too narrow, and its spin splittings have had only one test against measurement (Sakano et al., arXiv:1205.3005)."}, "notes": ["The bands, and so the gap, were made self-consistent with spin–orbit coupling, with no atom moved.", "The crystal has an inversion, which with time reversal keeps every level twofold, so no band's spins are split.", "The ground state's gap with the coupling is from another run, whose band edges were sought in another way.", "Coordinates of k are in the reciprocal axes of the conventional cell."], "caution": "The crystal's structure or ground state is in some doubt; see the notes after the results.", "values": {"r²SCAN_gap_without_the_coupling_eV": 0.42, "r²SCAN_gap_with_the_coupling_eV": 0.42, "valence_top_at": "zone-boundary point k = (0.5, 0.5, 0)", "conduction_bottom_at": "zone-boundary point k = (0, 0.5, 0)", "valence_spin_splitting_meV": 0, "valence_spin_splitting_coefficient_α_eV_Å": 0, "conduction_spin_splitting_meV": 0, "conduction_spin_splitting_coefficient_α_eV_Å": 0}, "structure": {"cell": {"a": 5.96, "b": 8.022, "c": 6.354, "beta": 91.15}, "sites": [["Na", "2i", 0, 0.2451, 0], ["Ti", "1g", 0.5, 0, 0.5], ["Sn", "1h", 0.5, 0.5, 0.5], ["Cl", "2m", 0.2715, 0, 0.1945], ["Cl", "2n", 0.234, 0.5, 0.1602], ["Cl", "4o", 0.2742, 0.2112, 0.6454]], "relaxed_in": "r²SCAN+rVV10", "starting_structure": "a calculated one from the Alexandria database"}, "ground_state": {"method": "r²SCAN+rVV10", "program": "dft", "energy_above_hull_meV_per_atom": 53, "magnetic_order": "none"}, "notes_on_the_results": {"notes": ["Without the coupling, neither edge is a threefold level that lies clear of the other bands, so no split-off energy is given.", "The remaining notes are on the crystal's structure and ground state.", "In r²SCAN+rVV10, a gap as narrow as this crystal's is often half the real one, or less."]}, "run_times": {"this_property": ["r²SCAN single point, 2 runs (12 atoms): 11 s (36 k-points) and 27 s (144 k-points) on 4 vCPUs (Intel Xeon).", "r²SCAN single point with band energies, 2 runs (12 atoms, 72 k-points): 8 s (bands at 158 k-points) and 10 s (bands at 38 k-points) on 16 vCPUs (Intel Xeon).", "r²SCAN single point with band energies (12 atoms, 72 k-points, bands at 10 k-points): 17 s on 4 vCPUs (Intel Xeon).", "r²SCAN+SOC single point with band energies (12 atoms, 60 k-points, with a search for the band edges over many further k-points): 21 s on 16 vCPUs (Intel Xeon).", "Together these used 14 vCPU-minutes."]}}